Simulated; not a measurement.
{"formula": "Sc2O3", "space_group": "C2/m", "property": "point defect", "of": {"defect": "N on O's site", "site": ["O", "2a", 0, 0, 0]}, "method": {"name": "HSE06 supercell at one k-point, with the atoms held where r²SCAN left them after a search in PBEsol, and corrected for its size", "program": "VASP 6.6.1, with our DFT code for the band gap and the permittivities, and pydefect 0.10.1 for the correction"}, "notes": ["The remaining notes are on the crystal's structure and ground state.", "The gap in r²SCAN is typically 20 to 30% too narrow, by our tests."], "caution": "Some of these results are doubtful; see the notes after them.", "values": {"host_band_gap_eV": 5.23, "stable_charges": [3, 2, 0, -1], "further_charges_may_be_stable": true, "transition_levels": [{"charges": "+3/+2", "above_valence_band_eV": 1.24, "below_conduction_band_eV": 3.99}, {"charges": "+2/0", "above_valence_band_eV": 1.58, "below_conduction_band_eV": 3.65}, {"charges": "0/-1", "above_valence_band_eV": 1.68, "below_conduction_band_eV": 3.55}]}, "structure": {"cell": {"a": 13.244, "b": 3.192, "c": 7.995, "beta": 100.61}, "sites": [["Sc", "4i", 0.1358, 0, 0.4867], ["Sc", "4i", 0.1917, 0, 0.1365], ["Sc", "4i", 0.4689, 0, 0.184], ["O", "2a", 0, 0, 0], ["O", "4i", 0.033, 0, 0.6586], ["O", "4i", 0.2907, 0, 0.3785], ["O", "4i", 0.3263, 0, 0.0349], ["O", "4i", 0.3741, 0, 0.7206]], "relaxed_in": "r²SCAN", "starting_structure": "a calculated one from the Open Quantum Materials Database"}, "ground_state": {"method": "r²SCAN", "program": "our DFT code", "energy_above_hull_meV_per_atom": 66, "magnetic_order": "none"}, "notes_on_the_results": {"notes": ["Charges from +3 to −1 were calculated, in a supercell of 75 atoms whose images lie 9.5 Å apart. There, at one mean-value k-point, away from Γ, VASP relaxed 21 defect structures with PBEsol, and then, with r²SCAN, the best at each charge that the defect held. A relaxation stops, often at its first step in the second functional, once it is predicted to gain under 4 meV more in the first or 8 meV in the second, and that gain is counted. One that runs out of steps may have up to 50 meV left. The size correction (after Kumagai and Oba) uses a static permittivity of 22 to 26 by axis. Of three sites it is on the one that is lowest at a charge of −1, by 0.31 and 0.50 eV in PBEsol. Its other charges were started only there, and on another site its levels may differ. Of the five sites that O has, only three were calculated.", "VASP then ran HSE06 on five of the defect's structures and on the perfect cell, with the atoms held. Those are the states that were stable in r²SCAN or might become so, and the hybrid hasn't tested any other charge. The valence-band top is the perfect cell's highest level, moved by r²SCAN's step from its k-point to the true top, and the gap of 5.2 eV is HSE06's by our DFT code.", "As the Fermi level rises through the gap, the defect's charge goes from +3 to +2, then 0, then −1. (+3/+2) lies 1.24 eV above the valence-band top and 3.99 eV below the conduction-band bottom. (+2/0) lies 1.58 eV above the valence-band top and 3.65 eV below the conduction-band bottom. It takes more than one electron at once (negative U), and there the charge +1 lies 0.50 eV higher. (0/−1) lies 1.68 eV above the valence-band top and 3.55 eV below the conduction-band bottom.", "Counting from the valence-band top, the study from r²SCAN's energies, in the same gap, has (+3/+2) at 1.18 eV; (+2/0) at 1.36 eV; (0/−1) at 1.64 eV.", "At a charge of −1, it has 6 Sc at 2.21 to 2.48 Å, where O had 6 Sc at 2.26 to 2.57 Å. At a charge of 0, with one unpaired electron and 68% of the atoms' spin on one N, it has 6 Sc at 2.28 to 2.63 Å, where O had 6 Sc at 2.26 to 2.57 Å. At a charge of +2, with one unpaired electron and 84% of the atoms' spin on one N and one O, it has 1 O at 1.35 Å and 4 Sc at 2.37 to 2.62 Å, where O had 6 Sc at 2.26 to 2.57 Å (of which 2 Sc are now 2.53 Å away), and one O atom has moved 1.4 Å towards the defect's site. At a charge of +3, with two unpaired electrons and 86% of the atoms' spin on one N and one O, it has 1 O at 1.26 Å and 4 Sc at 2.34 to 2.70 Å, where O had 6 Sc at 2.26 to 2.57 Å (of which 2 Sc are now 2.77 Å away), and one O atom has moved 1.7 Å towards the defect's site.", "At a charge of +3, HSE06 leaves a force of 1.3 eV/Å, net of any in the perfect cell, on an atom, so that state might gain up to some tenths of an eV by relaxing.", "No charge more positive than +3 was calculated, though it may reach one, so a level may be missing. Each charge's spin was chosen at a k-point that splits degenerate levels, and in PBEsol unless another came close there, so a higher one may be the true one. Only the nearest neighbours are listed, so longer bonds may be left out.", "HSE06 often makes so wide a gap too narrow, by a few tenths of an eV or, in the widest, by over 2 eV, so levels may lie further from one edge or both than is given, and one just inside the true gap may be missed.", "The remaining notes are on the crystal's structure and ground state.", "The crystal lies 66 meV per atom above another structure of this formula, a measured one (COD 4501808) in space group Ia-3."], "on_the_method": {"known_error": "Only two deep acceptors' levels were checked, which were 0.06 and 0.13 eV deeper than measured."}}, "run_times": {"this_property": ["Our DFT code, r²SCAN single point (15 atoms, 60 k-points): 5 s on 4 vCPUs (Intel Xeon 6975P-C).", "Our DFT code, HSE06 single point with band energies (15 atoms, 36 k-points, bands at 4 k-points): 59 s on 16 vCPUs (AMD EPYC).", "Our DFT code, r²SCAN single point with band energies (15 atoms, 144 k-points, bands at 4 k-points): 13 s on 4 vCPUs (Intel Xeon 6975P-C).", "Our DFT code, r²SCAN DFPT Γ-point phonons, permittivity and Born charges with their ground state (15 atoms, 60 k-points, further k-points of its own for the field's response): 23 s on 16 vCPUs (AMD EPYC).", "pydefect, finite-size charge corrections, 27 runs: 2 to 3 s each on 4 vCPUs, summing to 56 s.", "Its runs, timed or not, include those on the perfect crystal, and the semilocal search for the defect's structures."]}}